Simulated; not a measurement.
{"material": "amorphous Al₀.₆Ga₀.₄O₁.₂₉N₀.₁₄ on 4H-SiC", "family": "amorphous insulators on GaN and silicon carbide", "design": {"channel": "4H-SiC", "host": "Al", "guest": "Ga", "share": 0.4, "nitrogen": 0.1}, "what": "one cell of amorphous Al₀.₆Ga₀.₄O₁.₂₉N₀.₁₄", "formula": "Al31Ga21N8O66", "method": "Quenched from the melt with the learned potential PET-MAD, which also gave the vibrations, and relaxed with its cell in r²SCAN (our DFT code). The gap with vibrations is from one snapshot, so its difference from the gap at rest is noisy. A gap is at Γ. It passes over one filled level for every 20 anions, and up to as many empty ones that are spread over fewer than ten atoms. The optical permittivity is from r²SCAN in VASP.", "check_against_measurements": {"summary": "Barriers for holes were compared with 18 photoemission values from three groups, mostly of simple oxides on GaN. A change of insulator within one group's values was 0.63 eV off, against 1.03 eV for predicting no change, but among the metal oxides alone it was hardly better than predicting no change. Barriers for electrons failed the same check (1.6 eV off, no better than no change), and oxynitrides, the interface's own dipole and the other properties are unchecked.", "properties": {"barrier for holes": {"bar": "missed, with an error in a change of 0.63 eV, where 0.5 was allowed and predicting no change gives 1.03", "least_change_taken_as_resolved": "0.65 eV"}}, "failed": {"barrier for electrons": "an error in a change of 1.63 eV, against a bar of 0.50 and 1.60 for predicting no change"}}, "known_limit": "Against 12 measured cases on GaN and SiC, ten of this method's conduction edges were within about 0.8 eV, as often high as low. MgO's was about 3 eV too low, and that of an oxide of Al and Ti 1.5 eV too high. So a change in the barrier for electrons between insulators was no better than predicting none.", "caveats": ["By our own rule, a cell is partly crystallised if its cations' strongest Bragg peak is over half a perfect crystal's. Glassy ones have 0.15 to 0.4 of it, and some lie between.", "The hybrid's gaps of these glasses can miss those of real films by about 2 eV either way. Silica's is 9.9 eV against a measured 8.9 (Afanas'ev and Stesmans, 2000), and MgO's barriers on GaN are 2.3 eV for holes and 0.1 for electrons, against a measured 1.2 and 2.8 (Supardan and colleagues, 2019)."], "quench_ps": 14.7, "partly_crystallised": false, "density_g_cm3": 3.674, "optical_permittivity_zz": 3.065, "gap_ev": {"r2scan": 3.163, "hse06": 4.187, "dielectric_dependent_pbe0": 5.641, "dielectric_dependent_pbe0_with_vibrations": 5.348}, "cations": {"Al": {"anions_around": 4.226, "median_bond_angstrom": 1.798}, "Ga": {"anions_around": 4.429, "median_bond_angstrom": 1.901}}, "largest_force_left_ev_angstrom": 0.019, "structure_from_learned_potential": {"lattice_angstrom": [[11.652, 0.0, 0.0], [0.0, 11.652, 0.0], [0.0, 0.0, 11.652]], "sites_fractional": [["O", 0.4698, 0.0486, 0.3828], ["Ga", 0.43, 0.769, 0.2285], ["O", 0.5348, 0.875, 0.194], ["Al", 0.8984, 0.6673, 0.653], ["O", 0.0766, 0.9201, 0.3885], ["O", 0.733, 0.8372, 0.4726], ["O", 0.4755, 0.1603, 0.8607], ["O", 0.5132, 0.2182, 0.2725], ["Al", 0.8326, 0.7412, 0.393], ["Al", 0.3657, 0.9445, 0.408], ["O", 0.1543, 0.7056, 0.4045], ["O", 0.5981, 0.2385, 0.6827], ["N", 0.8622, 0.6371, 0.0083], ["O", 0.345, 0.4137, 0.2094], ["Ga", 0.7658, 0.1111, 0.9998], ["O", 0.1642, 0.0976, 0.7052], ["Al", 0.7184, 0.4109, 0.4347], ["N", 0.1984, 0.4356, 0.7422], ["Al", 0.1043, 0.7124, 0.2607], ["Al", 0.6705, 0.7791, 0.5992], ["Al", 0.1566, 0.2627, 0.705], ["Ga", 0.588, 0.3982, 0.6934], ["Ga", 0.9807, 0.0948, 0.3507], ["Ga", 0.2902, 0.4523, 0.5929], ["Al", 0.2674, 0.2064, 0.0105], ["Al", 0.3842, 0.1241, 0.2725], ["O", 0.0676, 0.15, 0.4896], ["Al", 0.9618, 0.3725, 0.2921], ["Ga", 0.4997, 0.8579, 0.7402], ["Al", 0.293, 0.6655, 0.4501], ["O", 0.7883, 0.8341, 0.2546], ["O", 0.1156, 0.3833, 0.3037], ["O", 0.849, 0.2301, 0.6038], ["N", 0.181, 0.6013, 0.1842], ["Al", 0.8916, 0.3808, 0.5869], ["O", 0.9113, 0.9976, 0.6968], ["O", 0.9383, 0.2282, 0.2646], ["O", 0.9356, 0.0151, 0.2067], ["O", 0.6106, 0.4497, 0.3315], ["Al", 0.5941, 0.1381, 0.3799], ["Ga", 0.3274, 0.4538, 0.8372], ["O", 0.5144, 0.9191, 0.8991], ["O", 0.2886, 0.5117, 0.4208], ["O", 0.7385, 0.4615, 0.0043], ["Al", 0.7051, 0.6097, 0.0294], ["Al", 0.6104, 0.2037, 0.8358], ["Al", 0.6285, 0.5985, 0.3015], ["Al", 0.6665, 0.9292, 0.2151], ["O", 0.0203, 0.3267, 0.6651], ["Ga", 0.0786, 0.8116, 0.5042], ["O", 0.6697, 0.2645, 0.4314], ["O", 0.7756, 0.8453, 0.8694], ["O", 0.9724, 0.7231, 0.7843], ["O", 0.155, 0.7308, 0.9423], ["O", 0.5216, 0.7479, 0.6062], ["O", 0.6532, 0.2179, 0.0037], ["O", 0.1323, 0.841, 0.1731], ["O", 0.1188, 0.1031, 0.2565], ["O", 0.6039, 0.7093, 0.9819], ["Al", 0.1583, 0.9576, 0.2678], ["O", 0.368, 0.7919, 0.3905], ["Ga", 0.4449, 0.6918, 0.9594], ["Al", 0.2391, 0.6551, 0.049], ["Ga", 0.1923, 0.2507, 0.2324], ["O", 0.2521, 0.283, 0.5834], ["O", 0.3579, 0.7537, 0.0826], ["O", 0.1121, 0.2232, 0.8516], ["O", 0.9184, 0.4621, 0.1648], ["Al", 0.8678, 0.9039, 0.1402], ["O", 0.9355, 0.7359, 0.5185], ["O", 0.4891, 0.6334, 0.2719], ["O", 0.6483, 0.0659, 0.52], ["O", 0.2867, 0.2113, 0.3597], ["O", 0.7197, 0.4229, 0.5903], ["O", 0.7127, 0.6153, 0.1782], ["Ga", 0.9501, 0.1043, 0.5911], ["O", 0.4321, 0.7247, 0.8056], ["N", 0.3486, 0.5581, 0.968], ["O", 0.8808, 0.0384, 0.4586], ["Al", 0.115, 0.7853, 0.7875], ["Al", 0.6298, 0.3615, 0.9959], ["O", 0.6102, 0.3657, 0.8485], ["O", 0.7251, 0.0947, 0.841], ["Al", 0.3794, 0.4337, 0.0607], ["O", 0.3306, 0.3357, 0.9559], ["O", 0.3043, 0.6266, 0.5953], ["N", 0.7325, 0.9664, 0.073], ["O", 0.9008, 0.1965, 0.013], ["Ga", 0.0097, 0.1361, 0.1256], ["Al", 0.0407, 0.4507, 0.7533], ["Al", 0.7451, 0.9832, 0.4429], ["O", 0.1201, 0.9187, 0.8517], ["Ga", 0.4394, 0.6312, 0.6752], ["Al", 0.4105, 0.0336, 0.8646], ["Al", 0.8924, 0.7583, 0.9137], ["Al", 0.8891, 0.4813, 0.0097], ["O", 0.9397, 0.5198, 0.6607], ["O", 0.9787, 0.4289, 0.8995], ["N", 0.1277, 0.2605, 0.0813], ["Ga", 0.7743, 0.9669, 0.7607], ["Al", 0.2219, 0.1662, 0.4882], ["O", 0.7547, 0.6833, 0.6703], ["O", 0.6467, 0.9027, 0.6892], ["Al", 0.2276, 0.4868, 0.2822], ["O", 0.9522, 0.6935, 0.2876], ["N", 0.1582, 0.8243, 0.6412], ["O", 0.9477, 0.8447, 0.0265], ["Ga", 0.0268, 0.2889, 0.9636], ["O", 0.3281, 0.1807, 0.1445], ["Al", 0.1375, 0.0682, 0.8642], ["Ga", 0.1032, 0.8801, 0.0136], ["O", 0.5275, 0.4131, 0.0925], ["O", 0.739, 0.6198, 0.4011], ["Ga", 0.8743, 0.6211, 0.1762], ["Ga", 0.5008, 0.37, 0.249], ["O", 0.2811, 0.0215, 0.5099], ["O", 0.8772, 0.4043, 0.4255], ["Ga", 0.2361, 0.9629, 0.6523], ["Ga", 0.6997, 0.2017, 0.5748], ["Ga", 0.6481, 0.8733, 0.9685], ["O", 0.0816, 0.0398, 0.0139], ["N", 0.4396, 0.4688, 0.6956], ["O", 0.2798, 0.0792, 0.9249], ["O", 0.6904, 0.0388, 0.3115], ["O", 0.3065, 0.9793, 0.2723], ["O", 0.3766, 0.9595, 0.7328]]}, "structure_after_r2scan": {"lattice_angstrom": [[11.664, -0.054, 0.194], [-0.054, 11.836, 0.386], [0.194, 0.386, 11.372]], "sites_fractional": [["O", 0.4769, 0.0417, 0.3707], ["Ga", 0.4346, 0.7695, 0.2183], ["O", 0.551, 0.8675, 0.1665], ["Al", 0.8931, 0.6678, 0.659], ["O", 0.0763, 0.9295, 0.3911], ["O", 0.7381, 0.8425, 0.4768], ["O", 0.4726, 0.1492, 0.8862], ["O", 0.5136, 0.2284, 0.2806], ["Al", 0.829, 0.7444, 0.393], ["Al", 0.3669, 0.9433, 0.4025], ["O", 0.1528, 0.7147, 0.4034], ["O", 0.5862, 0.2389, 0.6849], ["N", 0.8629, 0.6307, 0.0089], ["O", 0.3432, 0.4157, 0.2115], ["Ga", 0.7698, 0.1175, 0.9975], ["O", 0.1722, 0.1003, 0.6959], ["Al", 0.7181, 0.4023, 0.4322], ["N", 0.1975, 0.4366, 0.7336], ["Al", 0.1008, 0.711, 0.2599], ["Al", 0.6735, 0.782, 0.608], ["Al", 0.1549, 0.2695, 0.6942], ["Ga", 0.583, 0.3978, 0.6896], ["Ga", 0.9891, 0.0833, 0.3558], ["Ga", 0.2933, 0.4579, 0.5856], ["Al", 0.2812, 0.2044, 0.0001], ["Al", 0.3892, 0.1305, 0.2694], ["O", 0.0693, 0.1483, 0.4909], ["Al", 0.9635, 0.3619, 0.2906], ["Ga", 0.5012, 0.8612, 0.7438], ["Al", 0.291, 0.6693, 0.4407], ["O", 0.7851, 0.8328, 0.2554], ["O", 0.1166, 0.3738, 0.3007], ["O", 0.8451, 0.2311, 0.6131], ["N", 0.1749, 0.6012, 0.1879], ["Al", 0.8859, 0.383, 0.5861], ["O", 0.914, 0.0032, 0.7166], ["O", 0.9441, 0.2203, 0.2661], ["O", 0.9367, 0.01, 0.2116], ["O", 0.6017, 0.4527, 0.3458], ["Al", 0.5963, 0.1387, 0.3805], ["Ga", 0.3244, 0.46, 0.8293], ["O", 0.5094, 0.9122, 0.9068], ["O", 0.2801, 0.5162, 0.4205], ["O", 0.7406, 0.4575, 0.0013], ["Al", 0.7058, 0.6006, 0.0342], ["Al", 0.603, 0.2035, 0.8445], ["Al", 0.6267, 0.6013, 0.3122], ["Al", 0.6708, 0.9335, 0.2194], ["O", 0.0212, 0.3367, 0.6511], ["Ga", 0.0782, 0.8137, 0.5076], ["O", 0.6763, 0.2594, 0.4294], ["O", 0.7664, 0.8439, 0.886], ["O", 0.9672, 0.728, 0.7849], ["O", 0.1517, 0.7281, 0.942], ["O", 0.5246, 0.7623, 0.5994], ["O", 0.6537, 0.2178, 0.0087], ["O", 0.1357, 0.8446, 0.1731], ["O", 0.1229, 0.1004, 0.2463], ["O", 0.6012, 0.6982, 0.9919], ["Al", 0.1636, 0.9584, 0.263], ["O", 0.3697, 0.7952, 0.3782], ["Ga", 0.4481, 0.6804, 0.9586], ["Al", 0.2376, 0.6521, 0.0468], ["Ga", 0.1938, 0.2488, 0.2259], ["O", 0.2566, 0.2868, 0.5745], ["O", 0.3594, 0.7472, 0.0779], ["O", 0.1035, 0.2201, 0.8383], ["O", 0.9225, 0.4556, 0.1635], ["Al", 0.8699, 0.9077, 0.1385], ["O", 0.9335, 0.7396, 0.5193], ["O", 0.4895, 0.6372, 0.2778], ["O", 0.6424, 0.0668, 0.5262], ["O", 0.2854, 0.2052, 0.3559], ["O", 0.72, 0.4186, 0.5881], ["O", 0.7169, 0.6004, 0.1864], ["Ga", 0.9473, 0.1092, 0.5981], ["O", 0.4363, 0.7219, 0.8023], ["N", 0.3421, 0.5546, 0.9659], ["O", 0.8777, 0.0435, 0.4708], ["Al", 0.112, 0.7852, 0.7922], ["Al", 0.6317, 0.3598, 0.9962], ["O", 0.6047, 0.3632, 0.8477], ["O", 0.7211, 0.1014, 0.8389], ["Al", 0.3795, 0.4257, 0.0564], ["O", 0.3407, 0.3373, 0.9439], ["O", 0.3086, 0.6338, 0.5887], ["N", 0.7383, 0.9733, 0.0725], ["O", 0.9012, 0.2059, 0.0139], ["Ga", 0.0101, 0.1342, 0.1232], ["Al", 0.0407, 0.4536, 0.7414], ["Al", 0.7444, 0.9879, 0.4521], ["O", 0.1289, 0.9193, 0.8481], ["Ga", 0.442, 0.6396, 0.666], ["Al", 0.4063, 0.0254, 0.8724], ["Al", 0.8864, 0.7594, 0.9176], ["Al", 0.891, 0.4789, 0.0069], ["O", 0.9329, 0.5226, 0.6585], ["O", 0.9824, 0.4308, 0.8939], ["N", 0.1372, 0.2557, 0.0697], ["Ga", 0.7708, 0.9686, 0.775], ["Al", 0.2238, 0.1626, 0.4953], ["O", 0.7496, 0.6813, 0.6842], ["O", 0.6524, 0.9021, 0.6958], ["Al", 0.2227, 0.4831, 0.283], ["O", 0.9484, 0.6909, 0.2862], ["N", 0.161, 0.8237, 0.6419], ["O", 0.9468, 0.836, 0.0311], ["Ga", 0.0331, 0.2906, 0.9563], ["O", 0.3417, 0.1915, 0.1367], ["Al", 0.1335, 0.0695, 0.8585], ["Ga", 0.1, 0.8805, 0.0125], ["O", 0.5279, 0.4159, 0.0908], ["O", 0.7307, 0.6291, 0.4117], ["Ga", 0.8786, 0.612, 0.178], ["Ga", 0.4984, 0.3792, 0.2556], ["O", 0.2863, 0.0188, 0.5074], ["O", 0.8761, 0.4025, 0.4197], ["Ga", 0.2378, 0.9598, 0.657], ["Ga", 0.6965, 0.1969, 0.5832], ["Ga", 0.6352, 0.8713, 0.9948], ["O", 0.0624, 0.0369, 0.0041], ["N", 0.4405, 0.4761, 0.6863], ["O", 0.2723, 0.0759, 0.9265], ["O", 0.6924, 0.0395, 0.3137], ["O", 0.3107, 0.9853, 0.2643], ["O", 0.378, 0.9609, 0.7372]]}, "run_times": ["r²SCAN and HSE06 on the channel's crystal in our DFT code (8 atoms): 8 s on 16 vCPUs (Intel Xeon).", "melt, quench and vibrations of the glass with PET-MAD, 6 runs (126 atoms): 2,597 to 2,928 s each on 4 vCPUs (AMD EPYC).", "r²SCAN relaxation of the glass in our DFT code, 6 runs (126 atoms): 178 to 878 s each on 16 vCPUs (AMD EPYC, Intel Xeon).", "levels of the glass in our DFT code, once with HSE06 and twice with dielectric-dependent PBE0, 6 runs (126 atoms): 267 to 640 s each on 16 vCPUs (AMD EPYC, Intel Xeon).", "melt and quench of the insulator on the channel with PET-MAD, 10 runs (296 atoms): 1,294 to 2,196 s each on 16 vCPUs (AMD EPYC).", "r²SCAN relaxation of the stack in our DFT code, 10 runs (392 atoms): 162 to 432 s each on 16 vCPUs (AMD EPYC, Intel Xeon)."]}